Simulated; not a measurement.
{"formula": "Cs2NaMoCl6", "space_group": "Fm-3m", "property": "altermagnetism and spin splitting", "method": {"name": "r²SCAN+U+rVV10 (U = 2.7 eV on Mo)", "program": "dft", "known_error": "Its classing of a given order agreed with a second analysis for all 137 antiferromagnets in our tests, so it is as sure as the calculated order and structure."}, "notes": ["The remaining notes are on the crystal's structure and ground state.", "r²SCAN+U+rVV10 can choose the wrong magnetic order, or give one to a crystal that really has none."], "caution": "The crystal's structure or ground state is in some doubt; see the notes after the results.", "values": {"is_altermagnet": false, "largest_spin_moment_within_a_sphere_μB": 2.15}, "structure": {"cell": {"a": 10.371}, "sites": [["Cs", "8c", 0.25, 0.25, 0.25], ["Na", "4a", 0, 0, 0], ["Mo", "4b", 0.5, 0.5, 0.5], ["Cl", "24e", 0.2618, 0, 0]], "relaxed_in": "r²SCAN+U+rVV10 (U = 2.7 eV on Mo)", "starting_structure": "a calculated one from the Materials Project"}, "ground_state": {"method": "r²SCAN+U+rVV10", "program": "dft", "energy_above_hull_meV_per_atom": 0, "magnetic_order": "antiferromagnetic"}, "notes_on_the_results": {"notes": ["In the calculated order, spins are opposed in 2/3 of the Mo–Mo pairs at 7.33 Å and in none at 10.37 Å. The real crystal's pattern can be another.", "It isn't an altermagnet, since a translation takes one spin's atoms to the other's, which makes the two spins' bands the same at every k-point. None of the orders that were searched is one.", "The remaining notes are on the crystal's structure and ground state.", "The gap in r²SCAN+U+rVV10 may be too narrow, but a U on Mo or W can also open a gap in a crystal that is really a metal."]}}